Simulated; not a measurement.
{"title": "Electromigration: the electrons' wind on dissolved In as it jumps into a vacancy of Al", "method": "Plane-wave PAW DFT, at 570 eV with a Fermi–Dirac smearing of 0.1 eV and no spin–orbit coupling, in a cell of 64 sites at the cold lattice. r²SCAN relaxed this named jump's ends, from shaken starts, and its path, by a nudged elastic band of five images, and searched its start and top for lower electronic states. Other routes through the crystal weren't searched here. On a spline through that band, and with no further relaxation, 9 images (half of them by symmetry) gave self-consistent Hamiltonians on 5×5×5 k-points, which the program projected on s, p and d orbitals on 2×2×2. The highest energy is that of a parabola through the top three. The wind is from our own script, and not from that program. It sets each Hamiltonian into the infinite crystal, solves for the scattered waves at the Fermi level (broadened by 0.06 eV) to all orders, fills them as a current would with one relaxation time for all, and sums their work on the atom and its yielding neighbours. Between images it interpolates the Hamiltonians by a cubic, and takes more points of that wherever the force peaks. PBEsol, RPBE and LAK take the same path, scaled to each one's own volume of the crystal, and start from the same spin state. This is a jump in the bulk, whereas atoms in a thin line mostly move along its boundaries and faces. LAK's energies aren't given.", "our tests": "From cells of 64 sites to ones of 108 or 125, r²SCAN's K changed by 1 to 11% for the own atoms of Al, Cu and Mo, by 9 µΩ·cm (over half of a value near zero) for Rh's, and by 40% for Ni in NiAl. From about 100 sites to twice as many, it changed by 7% for that jump and by 4% for one of Al in CuAl2. Twice as many images changed it by 2% or less for Mn in Cu and Nb in Al3Nb, by 3 and 12 µΩ·cm (17% and nearly all, of values near zero) for Ir in IrAl and Rh in RhSi, and by 6 to 48% for Co in Cu, Rh, Ir, W and Co2Si, whose electronic state seems to switch on the way. A band of 11 images changed it by at most 5% in five crooked jumps, and twice the broadening raised Mo's by 11%. On unrelaxed jumps in PBEsol, a rough second route through the program's own linear response gave the force at the top within about 15% in Cu and Al and 35% in Mo. The single relaxation time is untested, and matters most where electrons and holes nearly cancel.", "lab check": "This method missed its lab check. Against 14 firmly measured effective charges times resistivities, nearly all in noble or simple metals, the main method had the wrong sign in 1 (sodium, whose cold cell distorted), and erred by a factor of 1.7 on average, with a wrong sign counted as tenfold. Against 14 less certain ones it had the wrong sign in 4, and the factor was 3.3. In transition metals its sign was wrong in 3 of 4. Most measurements include the direct force, and laboratories differ severalfold. We found none for Ru, Mo, Rh, Ir, W or a compound.", "host": {"formula": "Al", "structure": "fcc", "space group": "Fm-3m (225)", "a, b and c in r²SCAN, Å": [3.995, 3.995, 3.995]}, "jump": {"sites": "from the Al site to another", "length, Å": 2.83, "in units of a, b and c": [0.0, 0.5, 0.5]}, "result": {"about": "K is the current's work over the whole jump, divided by the jump's length, the charge e and the current density. It's negative where the atom is pushed along the electrons' flow, towards the anode, and K over the metal's resistivity is the wind's part of this jump's effective charge Z*. The field's direct force isn't in it. An element's measured Z* combines all the jumps that carry it through the crystal, and a solute's also has the flow of vacancies around it.", "the wind's coefficient K, in µΩ·cm, for a current along the jump": {"r²SCAN": -81, "PBEsol": -91, "RPBE": -91, "LAK": -69}, "K with the Fermi level 0.05 eV lower and higher, in r²SCAN": [-80, -84], "direction": "As calculated, with the current along the jump, the wind pushes it along the electrons' flow in each method, and their range is 27% of their mean.", "the size of its mean force at 10 MA/cm², in r²SCAN, eV/µm": 0.081, "the highest energy over the start, with no current, eV": {"r²SCAN": 0.37, "PBEsol": 0.29, "RPBE": 0.24}, "rates": {"about": "The common logarithm of (kT/h) exp(−E/kT), per second, for this jump once the vacancy is there, with the highest energy as E. The prefactor is assumed, so it may be a power of ten or two off. In our tests, larger cells changed such barriers by up to 7%, or by up to about 2.5 powers of ten at 105 °C.", "105 °C": {"r²SCAN": 8.0, "PBEsol": 9.0, "RPBE": 9.7}, "400 °C": {"r²SCAN": 10.4, "PBEsol": 11.0, "RPBE": 11.4}}}, "along the path, in r²SCAN": {"the atom's progress along the jump at each image, Å": [0.23, 0.49, 0.79, 1.1, 1.41, 1.73, 2.04, 2.33, 2.6], "energy at each image, eV": [0.0, 0.06, 0.19, 0.32, 0.37, 0.32, 0.19, 0.06, 0.0], "K in each stretch between images, µΩ·cm": [-72, -90, -106, -116, -115, -106, -90, -72], "its nearest atoms in r²SCAN, Å": {"at the start": ["4 Al at 2.81", "2 Al at 2.89", "4 Al at 2.97", "1 Al at 3.08"], "at the top": ["4 Al at 2.67", "4 Al at 3.13"]}, "the whole defect's resistivity, µΩ·cm per at.%": {"by our script, with Ziman's formula, along the jump": {"at the start": 1.87, "at the middle image": 2.46}, "at the start, as a mean over directions": {"by that formula": 1.86, "by the program's own solver, in r²SCAN": 1.83}}}, "series": ["The electrons' wind on dissolved In in conductors for wiring", "The electrons' wind on atoms that jump 2.83 Å into a vacancy of Al"], "structures, in r²SCAN": {"crystal": {"primitive vectors, Å": [[0.0, 1.9977, 1.9977], [1.9977, 0.0, 1.9977], [1.9977, 1.9977, 0.0]], "atoms, Å": ["Al 0 0 0"], "supercell, in primitive vectors": [[4, 0, 0], [0, 4, 0], [0, 0, 4]]}, "the jump's two sites, Å": [[0.0, 0.0, 0.0], [0.0, 1.9977, 1.9977]], "the atom and its nearest at the start, from its first site": ["In 0 0.16 0.16", "Al 2.065 2.057 0.005", "Al 2.067 0.005 2.057", "Al -2.068 0.002 2.06", "Al -2.069 2.058 0.004", "Al 0 -2.034 2.043", "Al 0 2.043 -2.038", "Al -2.022 0.001 -2.014", "Al 2.019 0.004 -2.017", "Al -2.023 -2.014 0.005", "Al 2.02 -2.017 0.001", "Al 0 -2.015 -2.014", "Al 0.001 3.956 0.023", "Al 0.001 0.023 3.958", "Al -4.003 -0.005 0.001", "Al 4.006 0 -0.003", "Al 0.001 -3.988 -0.001", "Al 0 0 -3.988"], "the atom and its nearest at the top, from its first site": ["In 0 0.999 0.999", "Al 2.197 2.074 -0.077", "Al -2.197 -0.076 2.075", "Al 2.199 -0.075 2.073", "Al -2.199 2.073 -0.076", "Al 0.002 3.965 0.004", "Al -0.002 -1.967 1.994", "Al -0.001 1.996 -1.97", "Al 0.001 0.001 3.968", "Al -1.968 1.988 3.952", "Al 1.968 0.009 -1.954", "Al -1.968 3.953 1.992", "Al 1.968 -1.955 0.006", "Al -1.973 0.006 -1.954", "Al 1.973 1.991 3.952", "Al -1.975 -1.956 0.009", "Al 1.975 3.954 1.988", "Al 0 3.966 3.965", "Al 0 -1.969 -1.967"]}, "run_times": ["r²SCAN relaxation of the perfect crystal (1 atoms): 3 s on 8 vCPUs (AMD EPYC).", "r²SCAN relaxations and nudged elastic band in the DFT code (63 atoms): 812 s on 16 vCPUs (Intel Xeon Platinum 8488C).", "r²SCAN single points along a jump, with their models in local orbitals, in the DFT code (63 atoms): 677 s on 16 vCPUs (Intel Xeon).", "PBEsol stresses of the perfect crystal, for its volume, in the DFT code (1 atoms): 5 s on 8 vCPUs (AMD EPYC).", "PBEsol single points along a jump, with their models in local orbitals, in the DFT code (63 atoms): 999 s on 16 vCPUs (Intel Xeon).", "RPBE stresses of the perfect crystal, for its volume, in the DFT code (1 atoms): 6 s on 8 vCPUs (AMD EPYC).", "RPBE single points along a jump, with their models in local orbitals, in the DFT code (63 atoms): 587 s on 16 vCPUs (Intel Xeon).", "LAK stresses of the perfect crystal, for its volume, in the DFT code (1 atoms): 6 s on 8 vCPUs (AMD EPYC).", "LAK single points along a jump, with their models in local orbitals, in the DFT code (63 atoms): 849 s on 16 vCPUs (AMD EPYC 9755).", "r²SCAN residual resistivity in the DFT code (63 atoms): 87 s on 16 vCPUs (Intel Xeon 6975P-C)."]}